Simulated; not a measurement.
{"material": "amorphous SiO₂/largely crystalline HfO₂ with an oxide layer of 75% Sc and 25% Mo", "family": "dipole layers between amorphous silica and largely crystalline hafnia", "design": {"dopant": "Sc", "codopant": "Mo", "share": 25}, "added_cations_1e14_per_cm2": {"Mo": 1.81, "Sc": 5.44}, "method": "Learned potentials made this structure. NEP89 quenched the two films, and PET-MAD relaxed them, and then, with every mass set to 25 u, melted the middle of the stack at 5000 K, held it at 3200 K for 4.5 ps, cooled it to 1400 K in 9 ps and then to 100 K, and relaxed it. r²SCAN at 500 eV (PAW, Γ point, dipole correction) then relaxed it for up to 12 steps, towards 0.12 eV/Å. Atoms tagged 0 stayed where the potentials put them, and those tagged 2 moved as one body. The undoped stacks' and crystalline oxides' values were calculated beforehand in the DFT code, with the same PAW files. A threshold shift is the vacuum step of a blank, which is the same stack with a layer of HfO₂, less this stack's.", "check_against_measurements": "This method missed its check: for six elements, differences between mean shifts were 0.32 V off, where 0.25 was allowed and predicting no change gives 0.44. That supports a large change's direction, and not its size. The other quantities are unchecked. No measured shift was compared for Mo. Measured with Sc alone, in other stacks: −0.05 V for a whole film of its oxide, with fixed charge taken out (Adachi et al., ECS Transactions 11(4), 157, 2007).", "limits": "There is no silicon channel, gate metal or fixed charge, and the layer was put at the interface by hand. The potentials have no explicit long-range electrostatics. PET-MAD's energies favour large dipoles more than r²SCAN's do, so it probably exaggerates differences between layers. The slab's free faces can set its gap. The melt's height is fixed by an assumed volume for each oxide, which the added thickness mostly repeats.", "note": "This is one small glass. Its step scatters from glass to glass by 0.6 to 1.2 V, depending on the layer, so only the mean of many is a prediction. A state's shares are as the DFT code divides it among the atoms, and another division would give other shares.", "zero_of_the_shifts": "The blank only adds HfO₂ to HfO₂, which should shift nothing, yet its vacuum step lies 0.26 ± 0.05 V from that of the stack with no layer, for an unknown cause. So the zero of these shifts is unsure by about that much, and those from the blank were mostly more negative than the measured ones. This layer's mean shift is negative from the blank and positive from the stack with no layer, so the calculation doesn't show which way it moves a threshold.", "threshold_shift_of_all_cells_V": {"mean": -0.052, "standard_error": 0.078, "cells": 125, "mean_from_the_stack_with_no_layer": 0.204}, "r2SCAN": {"vacuum_step_hafnia_less_silica_eV": -1.987, "slab_gap_eV": 3.459, "highest_filled_state_shares": {"O": 0.94, "Si": 0.01, "Hf": 0.02, "Sc": 0.03, "Mo": 0.0}, "lowest_empty_state_shares": {"O": 0.37, "Si": 0.0, "Hf": 0.03, "Sc": 0.09, "Mo": 0.51}, "threshold_shift_V": 1.036, "largest_force_left_eV_per_angstrom": 0.069, "dopants": {"Mo": {"effective_coordination_number": 3.93, "oxygen_bond_angstrom": 1.76, "share_of_its_oxygens_on_Si": 0.0, "share_of_its_oxygens_on_Hf": 0.25}, "Sc": {"effective_coordination_number": 4.87, "oxygen_bond_angstrom": 2.062, "share_of_its_oxygens_on_Si": 0.18, "share_of_its_oxygens_on_Hf": 0.55}}, "Si_O_Si_bridges": 44, "oxygens_on_one_Si": 8, "O_O_bonds": 0}, "structure_from_the_learned_potentials": {"cell_angstrom": [10.5, 10.5, 29.0], "elements": "O O O O Si O O Si O O O Si O O Si O O Si O O O O O O O O O O Si O Si O Si O O Si O Si O O O O Si O Si O O Si O O Si Si Si O O Si O O O O O Si Si O Si Si O Si Si Si O O O O O O O O O O Hf Hf Hf Hf Hf O Hf O O Hf Hf O O O O O O O O Hf O O O Hf Hf O Hf O O Hf Hf O Hf O O Hf O O O O O O Hf O O Hf Hf Hf O O Hf Hf Hf O Hf O O O O O O O O O O Sc Sc O O O O O O Mo O O Mo Sc O Sc Sc O O Sc O O O", "tags": "01000010101100001000110010110110011101110110101010101000111111100011011021212121222121112212122222112212122111122221211112211211211122221111122111111111111111111111111", "positions_angstrom": [[1.927, 1.31, 7.573], [7.745, 9.742, 12.799], [3.949, 4.829, 5.802], [0.362, 1.265, 5.452], [1.901, 1.433, 5.94], [4.692, 8.739, 5.318], [5.806, 7.034, 11.636], [2.369, 4.428, 5.932], [10.026, 3.611, 11.804], [0.579, 6.617, 7.376], [0.657, 7.543, 14.951], [2.113, 5.821, 12.047], [9.398, 4.539, 7.153], [5.057, 4.369, 8.002], [8.849, 8.543, 5.998], [2.846, 0.21, 5.426], [3.578, 0.288, 14.04], [0.757, 1.27, 8.689], [10.086, 7.746, 5.276], [2.122, 8.178, 5.797], [6.046, 8.934, 16.006], [10.476, 8.783, 11.807], [7.41, 8.107, 5.365], [7.438, 3.297, 8.378], [5.337, 2.68, 9.93], [5.612, 6.641, 6.611], [4.638, 8.107, 9.61], [3.156, 6.683, 11.17], [5.364, 5.053, 6.572], [0.565, 6.346, 11.998], [3.416, 10.466, 12.461], [6.166, 9.104, 7.436], [8.04, 3.655, 6.901], [1.985, 4.338, 11.372], [0.135, 4.912, 9.49], [8.572, 8.192, 9.139], [9.86, 1.13, 7.885], [0.378, 2.258, 15.806], [4.335, 0.985, 11.61], [0.877, 2.489, 9.738], [2.357, 2.89, 5.378], [8.245, 9.513, 10.042], [7.065, 6.416, 10.791], [6.804, 4.389, 6.09], [0.598, 3.814, 10.627], [1.598, 4.3, 7.387], [1.831, 0.106, 12.086], [5.981, 8.136, 6.128], [8.458, 6.645, 11.673], [1.528, 5.65, 5.177], [5.495, 1.182, 10.494], [9.491, 1.085, 6.298], [6.118, 3.854, 9.168], [8.904, 10.156, 5.846], [3.611, 9.394, 7.624], [0.962, 7.053, 5.858], [2.594, 5.868, 13.605], [9.91, 7.492, 9.736], [7.309, 7.2, 9.391], [0.843, 10.436, 9.671], [6.616, 4.926, 10.304], [8.142, 10.454, 11.416], [4.4, 7.714, 11.159], [8.875, 8.168, 7.572], [4.966, 9.235, 8.515], [0.256, 5.11, 7.891], [8.332, 7.687, 14.43], [9.957, 7.306, 11.338], [3.306, 9.262, 6.024], [0.472, 10.251, 11.259], [5.27, 0.105, 9.315], [8.444, 2.309, 6.078], [2.538, 6.512, 23.761], [2.871, 9.075, 16.363], [2.534, 1.263, 23.764], [7.441, 8.404, 18.699], [6.036, 8.952, 23.82], [4.55, 3.582, 13.948], [4.283, 1.302, 21.81], [6.999, 1.058, 11.078], [9.536, 5.141, 22.289], [4.286, 2.555, 23.394], [0.787, 7.804, 23.391], [9.586, 4.112, 18.54], [7.785, 7.805, 23.391], [7.107, 0.558, 17.944], [0.84, 6.676, 19.65], [5.847, 5.874, 14.833], [7.785, 1.305, 21.809], [0.786, 2.554, 23.392], [2.563, 9.18, 18.478], [2.536, 8.952, 23.823], [2.584, 0.084, 20.162], [0.788, 4.026, 22.003], [0.782, 1.303, 21.808], [2.536, 3.704, 23.821], [9.535, 6.509, 23.762], [7.783, 6.554, 21.807], [2.648, 5.504, 16.215], [9.661, 9.212, 18.16], [6.034, 6.511, 23.761], [9.536, 3.7, 23.815], [7.465, 3.852, 13.579], [2.538, 10.391, 22.294], [3.093, 0.637, 15.897], [6.036, 1.262, 23.764], [6.036, 5.141, 22.29], [7.975, 2.868, 18.166], [9.57, 5.382, 20.194], [5.924, 9.397, 17.874], [7.685, 1.448, 19.65], [7.786, 9.278, 22.004], [6.036, 10.391, 22.294], [9.536, 8.949, 23.815], [6.036, 3.703, 23.818], [0.843, 1.432, 19.628], [4.284, 6.552, 21.804], [0.858, 0.0, 18.242], [5.956, 0.138, 20.159], [2.51, 5.303, 20.161], [9.234, 7.314, 17.059], [4.286, 4.025, 22.004], [4.286, 7.803, 23.391], [6.703, 0.935, 14.996], [3.103, 2.701, 16.328], [7.786, 2.555, 23.392], [7.486, 9.656, 14.826], [7.954, 6.755, 19.706], [4.286, 9.276, 22.005], [5.814, 2.701, 19.591], [4.282, 1.397, 19.697], [4.148, 6.443, 19.697], [9.538, 10.39, 22.292], [0.79, 9.277, 22.005], [2.536, 5.14, 22.291], [7.785, 4.027, 22.002], [2.519, 7.804, 19.969], [9.328, 2.213, 15.265], [6.084, 5.72, 20.105], [0.77, 5.216, 18.22], [0.363, 2.78, 17.376], [9.536, 1.258, 23.764], [0.785, 6.552, 21.807], [2.55, 2.522, 19.276], [4.112, 0.3, 17.912], [2.761, 4.113, 14.792], [2.53, 4.125, 17.881], [9.769, 2.673, 19.912], [6.34, 3.523, 16.308], [7.933, 5.375, 18.247], [1.175, 0.868, 15.649], [9.329, 0.122, 19.848], [9.636, 0.656, 11.564], [9.549, 6.903, 15.392], [4.347, 4.989, 18.268], [9.438, 5.16, 15.096], [6.068, 4.202, 14.625], [9.503, 3.618, 13.66], [9.662, 7.888, 19.81], [7.686, 1.759, 16.39], [6.233, 4.244, 18.356], [0.92, 3.318, 14.649], [0.934, 8.037, 18.034], [2.561, 7.242, 15.366], [4.493, 8.101, 18.537], [3.97, 8.949, 12.133], [8.845, 9.924, 16.344]]}, "structure_after_r2SCAN": {"cell_angstrom": [10.5, 10.5, 29.0], "elements": "O O O O Si O O Si O O O Si O O Si O O Si O O O O O O O O O O Si O Si O Si O O Si O Si O O O O Si O Si O O Si O O Si Si Si O O Si O O O O O Si Si O Si Si O Si Si Si O O O O O O O O O O Hf Hf Hf Hf Hf O Hf O O Hf Hf O O O O O O O O Hf O O O Hf Hf O Hf O O Hf Hf O Hf O O Hf O O O O O O Hf O O Hf Hf Hf O O Hf Hf Hf O Hf O O O O O O O O O O Sc Sc O O O O O O Mo O O Mo Sc O Sc Sc O O Sc O O O", "tags": "01000010101100001000110010110110011101110110101010101000111111100011011021212121222121112212122222112212122111122221211112211211211122221111122111111111111111111111111", "positions_angstrom": [[1.927, 1.31, 7.573], [7.731, 9.337, 12.51], [3.949, 4.829, 5.802], [0.362, 1.265, 5.452], [1.901, 1.433, 5.94], [4.692, 8.739, 5.318], [5.911, 7.064, 11.627], [2.369, 4.428, 5.932], [9.92, 3.602, 11.687], [0.579, 6.617, 7.376], [0.108, 6.776, 14.554], [2.189, 5.672, 11.945], [9.398, 4.539, 7.153], [5.057, 4.369, 8.002], [8.849, 8.543, 5.998], [2.846, 0.21, 5.426], [3.576, 0.002, 13.928], [0.757, 1.27, 8.689], [10.086, 7.746, 5.276], [2.122, 8.178, 5.797], [5.679, 8.281, 15.602], [10.478, 8.764, 11.809], [7.41, 8.107, 5.365], [7.438, 3.297, 8.378], [5.384, 2.666, 9.954], [5.612, 6.641, 6.611], [4.681, 8.019, 9.53], [3.368, 6.424, 11.148], [5.364, 5.053, 6.572], [0.743, 6.368, 11.783], [3.403, 10.35, 12.34], [6.166, 9.104, 7.436], [8.04, 3.655, 6.901], [1.961, 4.189, 11.321], [0.123, 4.933, 9.48], [8.62, 8.221, 9.12], [9.86, 1.13, 7.885], [0.034, 1.598, 15.451], [4.318, 0.932, 11.578], [0.854, 2.49, 9.703], [2.357, 2.89, 5.378], [8.34, 9.621, 9.886], [7.148, 6.404, 10.776], [6.804, 4.389, 6.09], [0.547, 3.798, 10.576], [1.598, 4.3, 7.387], [1.819, 0.107, 12.043], [5.981, 8.136, 6.128], [8.586, 6.546, 11.591], [1.528, 5.65, 5.177], [5.504, 1.16, 10.505], [9.491, 1.085, 6.298], [6.123, 3.854, 9.165], [8.904, 10.156, 5.846], [3.611, 9.394, 7.624], [0.962, 7.053, 5.858], [2.503, 5.568, 13.53], [9.975, 7.55, 9.69], [7.366, 7.242, 9.412], [0.781, 10.45, 9.689], [6.634, 4.939, 10.282], [8.128, 10.349, 11.344], [4.47, 7.602, 11.075], [8.875, 8.168, 7.572], [4.966, 9.235, 8.515], [0.256, 5.11, 7.891], [7.801, 6.958, 14.092], [10.046, 7.282, 11.269], [3.306, 9.262, 6.024], [0.442, 10.238, 11.273], [5.281, 0.082, 9.329], [8.444, 2.309, 6.078], [2.126, 5.77, 23.305], [2.482, 8.49, 15.994], [2.122, 0.521, 23.308], [7.008, 7.701, 18.308], [5.624, 8.21, 23.363], [4.166, 3.106, 13.578], [3.871, 0.56, 21.353], [6.987, 0.978, 11.135], [9.124, 4.399, 21.833], [3.874, 1.813, 22.938], [0.375, 7.062, 22.935], [9.164, 3.387, 18.132], [7.373, 7.063, 22.935], [6.7, -0.142, 17.505], [0.431, 5.961, 19.194], [5.683, 5.207, 14.528], [7.373, 0.563, 21.353], [0.374, 1.812, 22.936], [2.177, 8.483, 18.091], [2.124, 8.211, 23.367], [2.179, -0.632, 19.727], [0.376, 3.284, 21.547], [0.37, 0.562, 21.351], [2.124, 2.962, 23.365], [9.123, 5.767, 23.305], [7.371, 5.812, 21.35], [2.185, 4.864, 15.972], [9.291, 8.511, 17.717], [5.622, 5.769, 23.305], [9.124, 2.958, 23.358], [7.118, 3.134, 13.161], [2.126, 9.649, 21.838], [2.752, 0.082, 15.647], [5.624, 0.52, 23.308], [5.624, 4.399, 21.834], [7.575, 2.151, 17.761], [9.15, 4.67, 19.755], [5.522, 8.699, 17.457], [7.263, 0.724, 19.211], [7.374, 8.536, 21.547], [5.624, 9.649, 21.838], [9.124, 8.207, 23.359], [5.624, 2.961, 23.362], [0.418, 0.733, 19.169], [3.872, 5.81, 21.348], [0.475, -0.725, 17.805], [5.544, -0.58, 19.722], [2.111, 4.574, 19.678], [8.789, 6.628, 16.706], [3.874, 3.284, 21.548], [3.874, 7.061, 22.935], [6.402, 0.265, 14.548], [2.727, 2.133, 16.017], [7.374, 1.813, 22.936], [7.163, 8.988, 14.44], [7.548, 6.043, 19.246], [3.874, 8.534, 21.549], [5.424, 1.996, 19.179], [3.876, 0.725, 19.292], [3.761, 5.741, 19.246], [9.126, 9.649, 21.836], [0.378, 8.535, 21.549], [2.124, 4.398, 21.835], [7.373, 3.285, 21.546], [2.103, 7.08, 19.551], [8.993, 1.527, 14.92], [5.687, 5.01, 19.663], [0.314, 4.502, 17.793], [-0.012, 2.009, 17.06], [9.124, 0.517, 23.308], [0.373, 5.81, 21.351], [2.147, 1.809, 18.9], [3.752, -0.366, 17.539], [2.396, 3.583, 14.487], [2.118, 3.468, 17.558], [9.355, 1.968, 19.524], [5.938, 2.778, 15.894], [7.525, 4.657, 17.797], [0.858, 0.243, 15.22], [8.934, -0.59, 19.384], [9.584, 0.624, 11.681], [9.017, 6.152, 15.037], [3.974, 4.292, 17.847], [8.904, 4.397, 14.821], [5.752, 3.544, 14.235], [9.157, 2.915, 13.305], [9.283, 7.177, 19.345], [7.315, 1.076, 15.976], [5.833, 3.528, 17.902], [0.555, 2.746, 14.375], [0.601, 7.29, 17.532], [1.991, 6.656, 15.227], [4.074, 7.399, 18.104], [3.904, 8.852, 11.934], [8.49, 9.258, 15.944]]}, "run_times": ["melt and quench of 2 cells with the learned potential PET-MAD, 64 runs (167 atoms): 2,486 to 5,265 s each on 4 vCPUs (AMD EPYC, Intel Xeon).", "r²SCAN relaxation, 127 runs (167 atoms): 100 to 968 s each on 16 vCPUs (AMD EPYC, Intel Xeon).", "HSE06 single point, 4 runs (167 atoms): 435 to 449 s each on 16 vCPUs (AMD EPYC)."]}